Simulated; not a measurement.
{"formula": "Y2AgAl3", "space_group": "Cm", "property": "magnetic moments under pressure", "method": {"name": "r²SCAN, from cells of slightly less and more volume with the shape and atoms relaxed, at 0 K", "program": "dft", "known_error": "In our tests of r²SCAN on three strongly magnetic metals, the net moment's fall with pressure was within 12% of the measured one in two of them, but three times too small in YFe₂, and in 29 crystals whose d ln m/d ln V was 1 or more, another meta-GGA found no magnetic order in half, and typically differed by a factor of two in the rest."}, "caution": "The crystal's structure or ground state is in some doubt; see the notes after the results.", "values": {"log_moment_slope_with_log_volume": -0.15, "hydrostatic_bulk_modulus_GPa": 80.0}, "structure": {"cell": {"a": 10.578, "b": 4.538, "c": 7.225, "beta": 132.39}, "sites": [["Y", "2a", 0, 0, 0], ["Y", "2a", 0.0728, 0, 0.5741], ["Ag", "2a", 0.3684, 0, 0.5674], ["Al", "2a", 0.3718, 0, 0.1663], ["Al", "2a", 0.6958, 0, 0.9883], ["Al", "2a", 0.6996, 0, 0.3998]], "relaxed_in": "r²SCAN", "starting_structure": "a calculated one from the Alexandria database"}, "ground_state": {"method": "r²SCAN", "program": "dft", "energy_above_hull_meV_per_atom": 21, "magnetic_order": "ferromagnetic"}, "notes_on_the_results": {"notes": ["With 2% less and more volume (steps of 0.02 in ln V), and the shape and atoms relaxed, in the same magnetic order, the pressure changes by +1.67 and −1.53 GPa, which is a bulk modulus of 80.0 GPa. Each 1% of volume changes a by 0.36%, b by 0.28% and c by 0.42%, and the angles too.", "The integral of the spin density's size, which is 0.11 μB per atom, changes by +0.16% when squeezed and by −0.42% when stretched, so d ln m/d ln V is −0.15. The net moment changes by +0.002 and −0.004 μB per formula unit.", "The remaining notes are on the crystal's structure and ground state.", "Learned potentials relaxed some other structures of this formula and put them higher, and DFT didn't calculate them, so one may still be lower.", "DFT often gives a metal weak moments that the real one lacks, so this one's may not be real."]}, "run_times": {"this_property": ["r²SCAN relaxation in a fixed cell, 7 runs (6 atoms, 768 k-points, spin-polarised): from 37 s (2 steps) to 74 s (4 steps) on 16 vCPUs (AMD EPYC), summing to 6.0 min."]}}